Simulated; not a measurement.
{"formula": "Ti2NbN", "space_group": "R-3m", "property": "orbital make-up of the electronic states", "method": {"name": "r²SCAN, with Löwdin's projections of the states", "program": "our DFT code", "known_error": "In our tests on 61 crystals, our DFT code and VASP agreed within 0.05 eV on a centre and 1 point on a share nine times in ten, but another choice of orbitals often changes a share by 10 to 60% of itself, and typically moves a centre by 0.1 eV, or by 0.3 for an early metal's d and 0.7 for a metal's p."}, "notes": ["Our DFT code projects the states on free atoms' orbitals, made orthogonal by Löwdin's method, and our own script averages over energy, so counts and shares are approximate.", "A shell's centre is the mean energy of the middle 80% of its filled states, over all its element's atoms, and its marks are the means around their 10% and 90% points. Its count includes its share of the bonds, so a formally empty shell has one too.", "What a shell has below the lowest energy that is counted, as in the 2s bands of N, O and F, is left out, so its count can be short.", "Energies are from the Fermi level, and states are counted down to −12 eV. A shell may have gaps between its marks, so its centre is a mean and needn't be a level. Weight in a distant band can pull a mark far out, and the centre too.", "Densities of states are of both spins, and are converged to about 5%, except beside narrow peaks and in dips. Those at the Fermi level are averaged over about 0.1 eV, so beside a steep edge they take in its tail.", "The rest of the states lies in shells that aren't named, such as most elements' outer s, or in no orbital, as between the atoms. Most metals' empty p shells aren't projected on, so their neighbours' counts and shares take in part of that weight."], "values": {"filled_shells": {"Ti 3d": {"electrons_per_atom": 2.7, "centre_eV": -2.15, "lower_mark_eV": -5.7, "upper_mark_eV": -0.2}, "Nb 4d": {"electrons_per_atom": 4.3, "centre_eV": -1.54, "lower_mark_eV": -2.7, "upper_mark_eV": -0.3}, "N 2p": {"electrons_per_atom": 4.1, "centre_eV": -5.35, "lower_mark_eV": -6.5, "upper_mark_eV": -4.0}}, "states_at_the_fermi_level_per_eV_per_atom": 0.74, "mean_states_per_eV_per_atom_in_ranges_from_the_fermi_level": {"−1.5 to 0 eV": 0.84, "−0.3 to 0 eV": 1.09, "0 to 0.3 eV": 0.52, "0 to 1.5 eV": 0.67}, "shares_at_the_fermi_level_percent": {"Ti 3d": 57, "Nb 4d": 32, "N 2p": 2, "the rest": 9}, "states_at_the_fermi_level_per_eV_per_atom_of_its_element": {"Ti 3d": 0.84, "Nb 4d": 0.95, "N 2p": 0.053}}, "structure": {"cell": {"a": 2.961, "c": 21.903}, "sites": [["Ti", "6c", 0, 0, 0.2206], ["Nb", "3a", 0, 0, 0], ["N", "3b", 0, 0, 0.5]], "relaxed_in": "r²SCAN", "starting_structure": "a calculated one from the Alexandria database"}, "ground_state": {"method": "r²SCAN", "program": "our DFT code", "energy_above_hull_meV_per_atom": 67, "magnetic_order": "none"}, "notes_on_the_results": {"notes": ["Within 1.5 eV of the Fermi level the density of states, per eV and atom and averaged over about 0.1 eV, is highest (1.15) at −0.20 eV. It stays above half of that from −1.13 to +0.08 eV. Within 1.5 eV of the Fermi level it is lowest (0.49) at +0.20 eV."]}, "run_times": {"this_property": ["Our DFT code, r²SCAN single point with density of states (4 atoms, 14×14×14 k-mesh, 26×26×26 k-mesh for the density of states): 11 s on 16 vCPUs (AMD EPYC)."]}}